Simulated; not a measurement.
{"material": "amorphous In₆₁Ga₂₉Sn₁₀ oxide", "family": "amorphous oxide semiconductors", "design": {"base": "In", "second": "Ga", "second_percent": 29, "third": "Sn", "third_percent": 10, "fourth": null, "fourth_percent": 0}, "nominal_atomic_percent": {"Ga": 11.37, "In": 23.92, "O": 60.78, "Sn": 3.92}, "method": "One cell of this glass, which learned potentials quenched from the melt and DFT then relaxed. One cell's values scatter about the glass's. Springs kept the hot anions from pairing. So fast a quench leaves more disorder than a real glass has, and the composition may really crystallise or unmix. VASP then calculated the cells in r²SCAN+rVV10 at one k-point, without spin. A cell counts as relaxed if no force is over 0.15 eV/Å. A learned potential proposes how the ions follow a strain or a field, and directions in which it slides are pinned. That can leave one cell's modulus a fifth too high. The moduli are Voigt's averages, an upper bound. Neighbours are counted within 1.32 times the cation's usual distance to its three nearest anions, and their means are over the cations. The mean bond length averages each kind of bond's median. The formation energy is from the elements' crystals and molecules, whose runs had their own cutoff and k-meshes, with no correction. The electrons' responses are plain r²SCAN's. The spectrum is of independent electrons on a finer mesh, with the empty bands raised by HSE06's shift. Tauc's line is fitted where α is 30,000 to 200,000 per cm, and no gap is given where it ends well below the cells' lowest transitions. The index is at 633 nm, from ε∞ in a finite field, with that spectrum's dispersion.", "check_against_measurements": {"summary": "Against measurements on dense films and bulk glasses of oxides and oxynitrides, this method's mean error, and its root-mean-square error in a change, were: density 1% low and 5% (45 cases); Young's modulus 18% low and 21% (29 cases); index 1% high and 3% (34 cases); dielectric constant κ 3% low and 37% (76 cases); Tauc gap 13% low and 23% (31 cases, and 1 with no value). Over amorphous materials of all sorts, they were 1% high and 2% for 50 bond lengths, and 1% high and 13% for 53 coordination numbers. No formation energy or thermal conductivity was compared.", "properties": {"density": {"bar": "met", "least_change_taken_as_resolved": "12%"}, "Young's modulus": {"bar": "missed, with an error in a change of 21% (23% among films), against a bar of 11% and 64% for predicting no change", "least_change_taken_as_resolved": "26%"}, "refractive index": {"bar": "missed, with an error in a change of 4.1% among films, against a bar of 3.5% and 19% for predicting no change", "least_change_taken_as_resolved": "7%"}, "dielectric constant κ": {"bar": "missed, with an error in a change of 37% (45% among films), against a bar of 15% and 90% for predicting no change", "least_change_taken_as_resolved": "57%"}, "mean bond length": {"bar": "missed, with an error in a change of 2.7% among films, against a bar of 2% and 22% for predicting no change", "least_change_taken_as_resolved": "4%"}, "mean coordination number": {"bar": "missed, with an error in a change of 13% (15% among films), against a bar of 10% and 69% for predicting no change", "least_change_taken_as_resolved": "17%"}}}, "atoms_in_the_cell": {"Ga": 11, "In": 25, "O": 62, "Sn": 4}, "density_g_per_cm3": 6.396, "youngs_modulus_gpa": 106.341, "mean_coordination": 5.45, "mean_bond_length_angstrom": 2.088, "formation_energy_ev_per_atom": -1.844, "bulk_modulus_gpa": 99.869, "shear_modulus_gpa": 40.204, "failures": [], "structure_from_the_learned_potential": {"cubic_cell_side_angstrom": 11.005, "positions_angstrom": {"Ga": [[6.841, 5.962, 8.141], [0.551, 8.703, 1.33], [8.98, 2.502, 5.322], [2.589, 4.4, 6.626], [10.307, 2.322, 0.626], [6.382, 4.872, 2.0], [9.727, 7.864, 3.616], [8.913, 8.05, 6.74], [3.127, 10.208, 7.618], [8.267, 0.272, 7.66], [10.786, 5.186, 5.858]], "In": [[1.928, 9.146, 4.822], [6.086, 9.356, 7.643], [4.499, 7.07, 5.57], [9.279, 8.177, 9.713], [0.339, 10.662, 9.424], [5.05, 1.721, 7.726], [3.751, 3.364, 1.579], [8.093, 0.227, 10.664], [7.089, 9.649, 4.336], [0.869, 1.545, 6.344], [1.351, 7.555, 7.778], [4.248, 0.73, 4.606], [9.314, 5.551, 1.321], [9.496, 3.403, 8.376], [10.04, 0.332, 3.099], [7.06, 1.767, 2.515], [4.66, 0.309, 10.476], [6.671, 8.011, 1.037], [5.515, 4.029, 4.879], [0.804, 5.322, 10.419], [1.49, 6.365, 3.122], [4.227, 4.777, 9.616], [7.049, 3.351, 10.519], [2.107, 0.555, 1.688], [3.311, 8.237, 10.286]], "O": [[5.473, 3.018, 9.24], [9.285, 6.084, 6.379], [8.393, 1.264, 4.073], [1.273, 5.702, 6.792], [7.661, 7.719, 8.167], [3.268, 10.14, 3.555], [10.3, 3.495, 6.403], [5.189, 6.356, 8.82], [5.477, 3.232, 2.881], [7.748, 3.831, 4.872], [2.042, 3.026, 5.539], [4.614, 10.864, 6.661], [8.939, 2.312, 10.133], [6.11, 5.736, 3.659], [6.628, 0.283, 8.621], [3.333, 1.726, 0.356], [0.752, 1.243, 10.82], [0.731, 10.141, 2.501], [6.378, 5.776, 6.328], [10.791, 9.237, 10.812], [7.755, 9.159, 10.803], [6.364, 1.147, 0.435], [2.204, 6.644, 9.49], [10.828, 1.689, 4.626], [10.723, 4.136, 0.878], [8.961, 6.141, 3.307], [1.91, 10.76, 6.162], [10.01, 6.391, 10.437], [0.364, 7.806, 4.593], [4.945, 2.327, 5.789], [3.19, 7.471, 3.857], [2.177, 7.809, 1.386], [3.843, 5.152, 5.563], [10.401, 8.302, 7.824], [9.286, 10.576, 9.029], [2.944, 8.314, 6.602], [10.736, 7.234, 2.061], [2.553, 4.097, 10.745], [4.678, 7.581, 0.704], [8.289, 7.891, 4.992], [7.864, 4.651, 8.943], [2.386, 4.511, 2.647], [7.779, 3.638, 1.521], [2.919, 1.846, 3.212], [8.511, 1.922, 7.061], [0.431, 1.958, 2.199], [3.322, 0.902, 8.83], [5.896, 8.657, 2.817], [4.576, 9.498, 9.11], [3.458, 10.046, 0.742], [5.255, 4.442, 0.525], [0.417, 3.793, 9.096], [1.921, 9.408, 8.864], [3.11, 3.554, 8.148], [8.03, 9.896, 6.501], [0.639, 1.358, 8.29], [9.074, 1.018, 1.35], [7.367, 6.133, 0.932], [0.286, 4.852, 4.117], [5.982, 0.278, 3.58], [5.767, 8.61, 5.734], [8.954, 9.504, 3.144]], "Sn": [[7.816, 5.857, 4.89], [1.264, 3.106, 3.64], [3.925, 8.651, 2.3], [1.972, 2.433, 9.552]]}}, "structure_relaxed_by_dft": {"cubic_cell_side_angstrom": 10.984, "positions_angstrom": {"Ga": [[6.813, 5.97, 8.136], [0.562, 8.666, 1.318], [8.954, 2.494, 5.303], [2.579, 4.387, 6.603], [10.286, 2.311, 0.613], [6.362, 4.883, 1.996], [9.703, 7.845, 3.603], [8.911, 8.042, 6.72], [3.133, 10.183, 7.601], [8.268, 0.286, 7.642], [10.759, 5.187, 5.835]], "In": [[1.914, 9.126, 4.806], [6.088, 9.335, 7.645], [4.495, 7.068, 5.56], [9.252, 8.153, 9.698], [0.347, 10.622, 9.4], [5.064, 1.719, 7.712], [3.751, 3.346, 1.566], [8.063, 0.242, 10.625], [7.079, 9.669, 4.35], [0.857, 1.539, 6.329], [1.361, 7.534, 7.773], [4.21, 0.727, 4.615], [9.295, 5.529, 1.326], [9.472, 3.418, 8.354], [10.012, 0.318, 3.08], [7.037, 1.773, 2.511], [4.647, 0.295, 10.463], [6.695, 8.031, 1.085], [5.491, 4.023, 4.868], [0.812, 5.307, 10.414], [1.497, 6.339, 3.106], [4.195, 4.782, 9.591], [7.029, 3.357, 10.5], [2.109, 0.53, 1.693], [3.357, 8.184, 10.254]], "O": [[5.474, 3.05, 9.193], [9.251, 6.068, 6.383], [8.359, 1.236, 4.065], [1.265, 5.694, 6.784], [7.646, 7.723, 8.155], [3.25, 10.122, 3.533], [10.282, 3.485, 6.388], [5.14, 6.382, 8.789], [5.461, 3.241, 2.872], [7.72, 3.824, 4.843], [2.031, 3.01, 5.513], [4.636, 10.846, 6.653], [8.917, 2.313, 10.101], [6.083, 5.754, 3.658], [6.633, 0.286, 8.628], [3.327, 1.703, 0.358], [0.751, 1.225, 10.797], [0.726, 10.095, 2.511], [6.355, 5.763, 6.324], [10.763, 9.209, 10.79], [7.735, 9.156, 10.775], [6.338, 1.166, 0.44], [2.23, 6.597, 9.469], [10.787, 1.662, 4.616], [10.716, 4.122, 0.895], [8.953, 6.101, 3.315], [1.946, 10.762, 6.127], [9.997, 6.37, 10.415], [0.348, 7.782, 4.603], [4.911, 2.335, 5.784], [3.181, 7.455, 3.853], [2.186, 7.754, 1.377], [3.827, 5.153, 5.54], [10.397, 8.296, 7.815], [9.278, 10.556, 9.01], [2.942, 8.306, 6.585], [10.721, 7.194, 2.052], [2.544, 4.068, 10.735], [4.708, 7.56, 0.72], [8.265, 7.881, 4.973], [7.848, 4.667, 8.94], [2.397, 4.5, 2.639], [7.773, 3.642, 1.523], [2.914, 1.837, 3.203], [8.443, 1.955, 7.05], [0.427, 1.932, 2.195], [3.32, 0.9, 8.806], [5.882, 8.666, 2.845], [4.583, 9.476, 9.102], [3.449, 10.003, 0.736], [5.244, 4.453, 0.509], [0.409, 3.776, 9.095], [1.932, 9.369, 8.857], [3.095, 3.544, 8.131], [8.054, 9.893, 6.466], [0.622, 1.344, 8.271], [9.043, 1.009, 1.341], [7.363, 6.148, 0.937], [0.288, 4.837, 4.095], [5.952, 0.305, 3.594], [5.771, 8.598, 5.741], [8.917, 9.477, 3.104]], "Sn": [[7.788, 5.853, 4.885], [1.263, 3.092, 3.616], [3.923, 8.626, 2.3], [1.966, 2.415, 9.53]]}}, "run_times": ["melt and quench on the learned potential PET-MAD-S 1.6 (with VASP's single points, to correct its pressure), 5 runs (97 to 102 atoms): 3,408 to 5,989 s each on 16 vCPUs (AMD EPYC).", "r²SCAN+rVV10 relaxation in VASP, 6 runs (97 to 102 atoms): 797 to 6,471 s each on 16 vCPUs (AMD EPYC).", "r²SCAN response to a field in VASP, 4 runs (97 to 102 atoms): 2,596 to 5,338 s each on 16 vCPUs (AMD EPYC).", "r²SCAN+rVV10 force constants in VASP, 4 runs (97 to 102 atoms): 1,624 to 4,120 s each on 16 vCPUs (AMD EPYC).", "r²SCAN+rVV10 elastic constants in VASP, 6 runs (97 to 102 atoms): 2,493 to 4,449 s each on 16 vCPUs (AMD EPYC).", "HSE06 levels in VASP, 4 runs (97 to 102 atoms): 273 to 440 s each on 16 vCPUs (AMD EPYC).", "r²SCAN optical spectrum in VASP, 4 runs (97 to 102 atoms): 2,002 to 2,958 s each on 16 vCPUs (AMD EPYC).", "melt and quench on the learned potential PET-MAD-S 1.6 (102 atoms): 11,871 s on 4 vCPUs (AMD EPYC)."]}